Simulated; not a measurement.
{"formula": "CaBrF", "space_group": "P4/nmm", "property": "Bader charges", "method": {"name": "r²SCAN+rVV10, with Bader's analysis of the density", "program": "our DFT code", "known_error": "In our tests on over 100 crystals, our DFT code's and VASP's mean charges of an element differed by 0.01 e in the median, and by about 0.3 e at most, in perchlorates, where our DFT code's match a calculation with all the electrons."}, "notes": ["A Bader charge is not an oxidation state: in a salt it's usually smaller, and in an alloy it also counts how the atoms share the space.", "Our own script averages the atoms' charges, and gives any maximum of the density on a bond between two like atoms of a non-metal or metalloid to those atoms.", "The remaining notes are on the crystal's structure and ground state.", "The gap of a halide in r²SCAN+rVV10 is typically 25 to 35% too narrow, by our tests."], "values": {"mean_charges_e": {"Ca": 1.64, "Br": -0.79, "F": -0.85}, "mean_basin_volumes_Å3": {"Ca": 12.4, "Br": 34.5, "F": 12.6}}, "structure": {"origin_choice": 2, "cell": {"a": 3.855, "c": 7.993}, "sites": [["Ca", "2c", 0.25, 0.25, 0.1642], ["Br", "2c", 0.25, 0.25, 0.6665], ["F", "2a", 0.75, 0.25, 0]], "relaxed_in": "r²SCAN+rVV10", "starting_structure": "a calculated one, made by putting other elements into a structure from the Materials Project or the Crystallography Open Database and relaxing it with the learned potential PET-OMat"}, "ground_state": {"method": "r²SCAN+rVV10", "program": "our DFT code", "energy_above_hull_meV_per_atom": 0, "magnetic_order": "none"}, "run_times": {"this_property": ["Our DFT code, r²SCAN+rVV10 single point with Bader charges (6 atoms, 294 k-points): 13 s on 4 vCPUs (Intel Xeon)."]}}